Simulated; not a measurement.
{"formula": "CsRbAs2S4", "space_group": "C2", "property": "orbital make-up of the electronic states", "method": {"name": "r²SCAN+rVV10, with Löwdin's projections of the states", "program": "our DFT code", "known_error": "In our tests on 61 crystals, our DFT code and VASP agreed within 0.05 eV on a centre and 1 point on a share nine times in ten, but another choice of orbitals often changes a share by 10 to 60% of itself, and typically moves a centre by 0.1 eV, or by 0.3 for an early metal's d and 0.7 for a metal's p."}, "notes": ["Our DFT code projects the states on free atoms' orbitals, made orthogonal by Löwdin's method, and our own script averages over energy, so counts and shares are approximate.", "A shell's centre is the mean energy of the middle 80% of its filled states, over all its element's atoms, and its marks are the means around their 10% and 90% points. Its count includes its share of the bonds, so a formally empty shell has one too.", "Energies are from the valence-band top, and states are counted down to −17 eV. A shell may have gaps between its marks, so its centre is a mean and needn't be a level. Weight in a distant band can pull a mark far out, and the centre too.", "The shares of the highest filled and the lowest empty state are means over any states that are degenerate with them. Those within 0.3 eV can differ, since a flatter band nearby can outweigh that state.", "The rest of the states lies in shells that aren't named, such as most elements' outer s, or in no orbital, as between the atoms. Most metals' empty p shells aren't projected on, so their neighbours' counts and shares take in part of that weight.", "The empty d shell of Cs isn't projected on, so the other atoms' shares take in part of that weight.", "These states are calculated without spin–orbit coupling, which would split Cs 5p and Rb 4p.", "The remaining notes are on the crystal's structure and ground state.", "The gap in r²SCAN+rVV10 is typically 20 to 30% too narrow, by our tests."], "structure": {"cell": {"a": 8.469, "b": 10.552, "c": 6.478, "beta": 116.68}, "sites": [["Cs", "2a", 0, 0, 0], ["Rb", "2b", 0, 0.3247, 0.5], ["As", "2a", 0, 0.5998, 0], ["As", "2b", 0, 0.728, 0.5], ["S", "4c", 0.1925, 0.6015, 0.449], ["S", "4c", 0.1941, 0.7255, 0.9508]], "relaxed_in": "r²SCAN+rVV10", "starting_structure": "a calculated one from the Open Quantum Materials Database"}, "values": {"filled_shells": {"Cs 5p": {"electrons_per_atom": 6.0, "centre_eV": -7.72, "lower_mark_eV": -8.0, "upper_mark_eV": -7.3}, "Rb 4p": {"electrons_per_atom": 6.0, "centre_eV": -10.61, "lower_mark_eV": -10.7, "upper_mark_eV": -10.5}, "As 4s": {"electrons_per_atom": 1.8, "centre_eV": -10.07, "lower_mark_eV": -14.6, "upper_mark_eV": -2.3}, "As 4p": {"electrons_per_atom": 2.7, "centre_eV": null, "lower_mark_eV": null, "upper_mark_eV": -1.4}, "S 3p": {"electrons_per_atom": 4.7, "centre_eV": -2.03, "lower_mark_eV": -5.5, "upper_mark_eV": -0.3}}, "shares_within_0.3_eV_of_the_valence_band_top_percent": {"S 3p": 78, "As 4s": 9, "As 4p": 9, "the rest": 3}, "shares_within_0.3_eV_of_the_conduction_band_bottom_percent": {"As 4p": 42, "S 3p": 31, "As 4s": 5, "the rest": 22}, "shares_of_the_highest_filled_state_percent": {"S 3p": 78, "As 4s": 11, "As 4p": 9, "the rest": 3}, "shares_of_the_lowest_empty_state_percent": {"As 4p": 42, "S 3p": 31, "As 4s": 5, "the rest": 21}}, "ground_state": {"method": "r²SCAN+rVV10", "program": "our DFT code", "energy_above_hull_meV_per_atom": 60, "magnetic_order": "none"}, "notes_on_the_results": {"notes": ["Part of As 4p lies far down, among the s bands, which pull its lower mark down to −11.9 eV, and can pull its centre too, which comes out at −4.26 eV, so neither is given as a value.", "The highest energy at which Cs 5p holds most of the states is −7.23 eV, and the next band begins 2.20 eV above that. The highest energy at which Rb 4p holds most of the states is −10.48 eV, and the next band begins 0.40 eV above that."]}, "run_times": {"this_property": ["Our DFT code, r²SCAN+rVV10 single point with density of states (8 atoms, 80 k-points, 810-point k-mesh for the density of states): 56 s on 16 vCPUs (Intel Xeon)."]}}